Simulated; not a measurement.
{"material": "α-In₂Se₃-type In₂S₃ (fourfold side up) on α-In₂Se₃-type In₂S₃ (fourfold side down), antiparallel, at +4% biaxial strain", "series": ["α-In₂Se₃-type In₂S₃ (fourfold side up) on α-In₂Se₃-type In₂S₃ (fourfold side down), antiparallel: the biaxial strain changes"], "method": "Plane-wave PAW DFT in VASP, with static nuclei and a dipole correction, for a free-standing stack. It's relaxed in r²SCAN+rVV10 at 380 eV and 12×12 k-points, and again in each of rev-vdW-DF2, optB86b-vdW and LDA, on that method's own lattice. The lattice is the lone layer's, with the stated strain (positive is tensile). HSE06-D3(BJ) gives single points on the r²SCAN+rVV10 structures, at 350 eV and 6×6 k-points. Levels are generalised Kohn–Sham ones, on the mesh and the lines of symmetry, or for HSE06 on its mesh and at the main method's edges and valleys. Spin–orbit coupling is left out unless it's named, and starts with spin were tried in r²SCAN+rVV10. Each layer's type of structure is assumed, and it may never have been made in that form. The whole upper layer is shifted along the cell's long diagonal, and at each shift only its mean place in the plane is held. Each stacking keeps its symmetry, which in the hollows is threefold. Barriers and stresses are read from a Fourier series through those energies and slopes. Real bilayers switch by moving their walls, so the barrier gives no coercive field. The FFT grids are set by hand, so that compared runs share them, and VASP warns wherever one is under its accurate size.", "definitions": "In the eclipsed stacking the facing anions lie over each other, and the hollow ones are a third and two thirds of the cell's long diagonal from it. A stacking's letters are its planes' sites from the bottom, with capitals for the anions and a space between layers. Two layers are parallel if the sites run the same way from the first plane of each to its second. The binding energy is against the layers alone on the same lattice, per area of one interface, and a spacing is between the facing planes of atoms. The potential's step is the electrostatic potential in the vacuum above less that below, and so is positive where the dipole points up. An electron's vacuum level is that much higher below than above. The polarisation is the dipole per area, which is ε₀ times the step. The moved electrons are those that cross the middle of a gap as the layers are put together.", "known_errors": ["Against measurements, r²SCAN+rVV10's mean absolute error, as a share of their mean, is 16% for the steps of BN's and four dichalcogenides' parallel stacks of 2 to 6 layers (chiefly Wang et al., arXiv:2108.07659, and Cao et al., arXiv:2407.20303; 14 values, mostly too low; 18% in changes between like cases, with 13 of 16 the right way; mark met); 2.8% for a BN bilayer's steps up to 1.7 GPa (arXiv:2609.30491; 5 values, mostly too high; 13% in changes between like cases, with 10 of 10 the right way; mark met); 6% for the splittings at K between the layers of WSe₂ (2 values; 36% in changes between like cases, with 1 of 1 the right way; mark met); 7% for bilayers' shear modes (10 values, mostly too low; 29% in changes between like cases, with 4 of 4 the right way; mark met); 6% for their breathing modes (7 values, mostly too low; 48% in changes between like cases, with 5 of 5 the right way; mark met); 51% for a shear wall's width in WS₂ (Weston et al., arXiv:1911.12664, who don't define it; 1 value, too high; mark missed); 0.3% for hexagonal layers' lattice constants, against their bulk crystals' (11 values, mostly too high; 2.2% in changes between like cases, with 53 of 53 the right way; mark met); 1.6% for the distances between layers' middles, against their bulk crystals' (13 values, mostly too high; 3.4% in changes between like cases, with 67 of 67 the right way; mark met). The marks are our own, and were set beforehand.", "Barriers and binding energies weren't checked against measurements. In an early sample of these bilayers, the bridge's energy differs from the RPA's by 6% (40 cases, and 30% at worst) in r²SCAN+rVV10, and by 77% (40 cases, mostly above, and 124% at worst) in HSE06-D3(BJ). Neither the RPA nor HSE06-D3(BJ) has its own spacings, on which that energy depends steeply.", "The LDA has no long-range dispersion. Its binding energies in an early sample of bilayers differ from r²SCAN+rVV10's by 34% (144 cases, mostly below, and 50% at worst).", "In an early sample, Quantum ESPRESSO differs from VASP by 7% (47 cases, mostly below, and at worst −9.9 against +1.9 mV) in the step, and 11% (56 cases, mostly below, and 18% at worst) in the bridge's energy. Each such percentage is the sum of the differences' sizes over the sum of the values'. A later case can differ by more than the sample's worst.", "A Janus layer's own step differs between the codes through Quantum ESPRESSO's potentials, which were made for PBE. In one MoSSe layer its step is 11% under VASP's with PseudoDojo's and 5% over with SG15's, while harder potentials move VASP's by under 2%.", "Band edges and gaps weren't checked against measurements. These methods' gaps, HSE06's included, are usually under a free layer's quasiparticle gap.", "Sliding needn't be the easiest way out of a hollow, since a layer of this type can also change into its β form. "], "layers_from_the_bottom": [{"layer": "α-In₂Se₃-type In₂S₃ (fourfold side down)", "structure": "of α-In₂Se₃'s type", "r²SCAN+rVV10": {"own_lattice_constant_A": 3.868, "strain_percent": 4.0, "size_of_its_own_step_V": 1.552}}, {"layer": "α-In₂Se₃-type In₂S₃ (fourfold side up)", "structure": "of α-In₂Se₃'s type", "r²SCAN+rVV10": {"own_lattice_constant_A": 3.868, "strain_percent": 4.0, "size_of_its_own_step_V": 1.552}}], "symmetry": "The two hollow stackings are each other's mirror images, with the same energy and opposite dipoles. So only the first is listed, and the bridge and the eclipsed stacking have no vertical dipole.", "lattice_constant_A": {"r²SCAN+rVV10": 4.022, "rev-vdW-DF2": 4.046, "optB86b-vdW": 4.038, "LDA": 3.977}, "binding_energy_in_the_lower_hollow_meV_per_A2": {"r²SCAN+rVV10": 16.58, "LDA": 11.67}, "stackings": {"first hollow": {"sites": "AbBcA BaCcB", "spacing_A": {"r²SCAN+rVV10": 2.886, "rev-vdW-DF2": 2.784, "optB86b-vdW": 2.787, "LDA": 2.646}, "potential's_step_mV": {"r²SCAN+rVV10": -26.9, "rev-vdW-DF2": -8.3, "optB86b-vdW": -9.2, "LDA": -4.7, "HSE06-D3(BJ)": -39.3}, "upward_force_left_on_the_upper_layer_eV_per_A_per_cell": {"HSE06-D3(BJ)": -0.079}, "electrons_moved_up_1e12_per_cm2": {"r²SCAN+rVV10": [-0.19]}, "rise_of_the_mean_potential_at_the_atoms_between_the_layers_mV": {"r²SCAN+rVV10": -25.7, "rev-vdW-DF2": -7.1, "rev-vdW-DF2 with spin–orbit coupling": -6.9, "optB86b-vdW": -8.6, "LDA": -3.1, "HSE06": -38.4}, "shear_mode_of_rigid_layers_per_cm": {"r²SCAN+rVV10": 17.5, "rev-vdW-DF2": 17.7, "optB86b-vdW": 17.8, "LDA": 19.2}, "breathing_mode_of_rigid_layers_per_cm": {"r²SCAN+rVV10": 26.7, "rev-vdW-DF2": 26.9, "optB86b-vdW": 27.0, "LDA": 29.0}, "gap_eV": {"r²SCAN+rVV10": 0.895, "rev-vdW-DF2": 0.408, "rev-vdW-DF2 with spin–orbit coupling": 0.404, "optB86b-vdW": 0.46, "LDA": 0.344, "HSE06": 1.378}, "valence_and_conduction_edges_against_the_vacuum_above_eV": {"r²SCAN+rVV10": [-5.593, -4.698], "rev-vdW-DF2": [-5.572, -5.164], "rev-vdW-DF2 with spin–orbit coupling": [-5.567, -5.163], "optB86b-vdW": [-5.537, -5.077], "LDA": [-5.398, -5.054], "HSE06": [-5.919, -4.541]}, "their_places": {"r²SCAN+rVV10": ["0.44 of the way from Γ to K, with 49% and 51% on the layers from the bottom", "Γ, with 57% and 43% on the layers from the bottom"], "rev-vdW-DF2 with spin–orbit coupling": ["0.46 of the way from Γ to K, with 50% and 50% on the layers from the bottom", "Γ, with 54% and 46% on the layers from the bottom"], "HSE06": ["0.44 of the way from Γ to K, with 48% and 52% on the layers from the bottom", "Γ, with 60% and 40% on the layers from the bottom"]}}, "bridge": {"sites": "midway between the hollows", "energy_over_the_first_hollow_meV_per_cell": {"r²SCAN+rVV10": 30.05, "LDA": 33.1, "HSE06-D3(BJ)": 39.87}, "spacing_A": {"r²SCAN+rVV10": 3.051, "LDA": 2.823}, "upward_force_left_on_the_upper_layer_eV_per_A_per_cell": {"HSE06-D3(BJ)": -0.073}}, "eclipsed": {"sites": "AbBcA AcBbA", "energy_over_the_first_hollow_meV_per_cell": {"r²SCAN+rVV10": 121.14, "optB86b-vdW": 130.38, "LDA": 117.74, "HSE06-D3(BJ)": 172.38}, "spacing_A": {"r²SCAN+rVV10": 3.833, "rev-vdW-DF2": 3.732, "optB86b-vdW": 3.719, "LDA": 3.685}, "upward_force_left_on_the_upper_layer_eV_per_A_per_cell": {"HSE06-D3(BJ)": -0.062}}}, "sliding_between_the_hollows": {"change_in_the_step_from_the_first_to_the_second_mV": {"r²SCAN+rVV10": 53.8, "rev-vdW-DF2": 16.6, "optB86b-vdW": 18.3, "LDA": 9.3, "HSE06-D3(BJ)": 78.6}, "half_the_change_in_polarisation_pC_per_m": {"r²SCAN+rVV10": 0.238, "rev-vdW-DF2": 0.074, "optB86b-vdW": 0.081, "LDA": 0.041, "HSE06-D3(BJ)": 0.348}, "methods_agree_on_that_change's_sign": "yes", "barrier_from_the_lower_hollow_meV_per_cell": {"r²SCAN+rVV10": 30.05, "LDA": 33.1}, "barrier_from_the_lower_hollow_meV_per_A2": {"r²SCAN+rVV10": 2.145, "LDA": 2.416}, "largest_shear_stress_out_of_the_lower_hollow_MPa": {"r²SCAN+rVV10": 463.0, "optB86b-vdW": 476.0, "LDA": 527.0}}, "lone_wall_between_opposite_domains": {"model": "These are worked out from each method's sliding curve and the layer's stiffness, by the continuum Frenkel–Kontorova model of two flat sheets that share the strain, and not from a cell with a wall in it. A shear wall runs along the slip, and a tensile one across it. The width is the slip over its steepest gradient.", "layer's_C11_and_C12_N_per_m": {"r²SCAN+rVV10": [66.6, 25.4], "rev-vdW-DF2": [58.8, 21.2], "optB86b-vdW": [59.5, 21.6], "LDA": [64.5, 23.3]}, "shear_wall's_energy_eV_per_nm": {"r²SCAN+rVV10": 0.785, "rev-vdW-DF2": 0.759, "optB86b-vdW": 0.766, "LDA": 0.829}, "shear_wall's_width_nm": {"r²SCAN+rVV10": 2.84, "rev-vdW-DF2": 2.72, "optB86b-vdW": 2.7, "LDA": 2.65}, "tensile_wall's_energy_eV_per_nm": {"r²SCAN+rVV10": 1.411, "rev-vdW-DF2": 1.342, "optB86b-vdW": 1.356, "LDA": 1.467}, "tensile_wall's_width_nm": {"r²SCAN+rVV10": 5.11, "rev-vdW-DF2": 4.81, "optB86b-vdW": 4.78, "LDA": 4.69}}, "r²SCAN+rVV10_along_the_long_diagonal": {"shift_from_the_eclipsed_stacking_A": [0.0, 1.161, 2.322, 2.903, 3.483], "energy_meV_per_cell": [121.14, 75.23, 0.0, 15.5, 30.05], "spacing_A": [3.833, 3.295, 2.886, 2.952, 3.051], "potential's_step_mV": [0.0, -1.2, -26.9, -13.3, 0.0]}, "r²SCAN+rVV10_structure_in_the_first_hollow": {"cell_A": [[3.4834, -2.0112, 0.0], [3.4834, 2.0112, 0.0], [0.0, 0.0, 30.0]], "fractional_positions": {"S": "0.0000 0.0000 0.2469; 0.3333 0.3333 0.3617; 0.0000 0.0000 0.4519; 0.3333 0.3333 0.5481; 0.6667 0.6667 0.6383; 0.3333 0.3333 0.7531", "In": "0.3333 0.3333 0.2820; 0.6667 0.6667 0.4144; 0.0000 0.0000 0.5855; 0.6667 0.6667 0.7180"}}, "run_times": ["r²SCAN+rVV10 relaxation in VASP, 4 runs (5 atoms): 184 to 305 s each on 8 vCPUs (AMD EPYC).", "r²SCAN+rVV10 relaxation in VASP, 4 runs (5 to 10 atoms): 428 to 688 s each on 16 vCPUs (AMD EPYC).", "r²SCAN+rVV10 relaxation in VASP, 4 runs (10 atoms): 696 to 1,734 s each on 32 vCPUs (AMD EPYC, Intel Xeon).", "r²SCAN+rVV10 single point and bands in VASP (10 atoms): 277 s on 32 vCPUs (AMD EPYC).", "r²SCAN+rVV10 single points in VASP (10 atoms): 887 s on 16 vCPUs (Intel Xeon).", "rev-vdW-DF2 relaxation in VASP, 7 runs (5 to 10 atoms): 62 to 424 s each on 8 vCPUs (AMD EPYC, Intel Xeon).", "rev-vdW-DF2 relaxation in VASP, 3 runs (10 atoms): 494 to 1,184 s each on 16 vCPUs (AMD EPYC).", "rev-vdW-DF2 single point and bands in VASP (10 atoms): 189 s on 16 vCPUs (AMD EPYC).", "rev-vdW-DF2 single point and bands with spin–orbit coupling in VASP (10 atoms): 704 s on 32 vCPUs (AMD EPYC).", "rev-vdW-DF2 single points in VASP (10 atoms): 869 s on 8 vCPUs (AMD EPYC).", "optB86b-vdW relaxation in VASP, 7 runs (5 to 10 atoms): 90 to 539 s each on 8 vCPUs (AMD EPYC, Intel Xeon).", "optB86b-vdW relaxation in VASP, 3 runs (10 atoms): 465 to 1,794 s each on 16 vCPUs (AMD EPYC).", "optB86b-vdW single point and bands in VASP (10 atoms): 288 s on 16 vCPUs (AMD EPYC).", "optB86b-vdW single points in VASP (10 atoms): 916 s on 8 vCPUs (AMD EPYC).", "LDA relaxation in VASP, 7 runs (5 to 10 atoms): 60 to 325 s each on 8 vCPUs (AMD EPYC, Intel Xeon).", "LDA relaxation in VASP, 3 runs (10 atoms): 464 to 827 s each on 16 vCPUs (AMD EPYC, Intel Xeon).", "LDA single point and bands in VASP (10 atoms): 152 s on 16 vCPUs (AMD EPYC).", "LDA single points in VASP (10 atoms): 783 s on 8 vCPUs (AMD EPYC).", "HSE06-D3(BJ) single point in VASP, 3 runs (10 atoms): 865 to 1,554 s each on 32 vCPUs (AMD EPYC, Intel Xeon).", "r²SCAN+rVV10 single points with spin in VASP (10 atoms): 1,146 s on 16 vCPUs (AMD EPYC).", "r²SCAN+rVV10 single points of the layers, together and alone, in VASP (10 atoms): 483 s on 16 vCPUs (AMD EPYC)."]}